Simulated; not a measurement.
{"formula": "Cs2(SeH)I", "space_group": "P2_1/m", "property": "refractive index and optical absorption", "method": {"name": "r²SCAN+rVV10 by independent particles, moved to HSE06's gap, without excitons, local fields, phonons or spin–orbit coupling", "program": "dft", "known_error": "In our tests on 54 crystals with direct gaps over 1.2 eV, it missed the refractive index measured below the gap by 3% on average, while Abbe numbers were about a quarter too high, and absorption near the edge was often only half the measured."}, "notes": ["If p, d or f levels of I form a band edge, spin–orbit coupling mixes them, which can brighten a weak or forbidden transition, though not one that parity forbids, and can shrink the spread between polarisations.", "The remaining notes are on the crystal's structure and ground state.", "The gap in r²SCAN+rVV10 is typically 20 to 30% too narrow, by our tests."], "caution": "Some of these results are doubtful; see the notes after them.", "values": {"refractive_index_at_long_wavelengths": 1.86, "electronic_permittivity": 3.45, "refractive_index_at_589_nm": 1.91, "refractive_index_at_589_nm_by_polarisation": {"perpendicular to the bc plane": 1.88, "along b": 1.89, "along c": 1.95}, "birefringence_at_long_wavelengths": 0.06, "birefringence_at_589_nm": 0.064, "abbe_number": 25, "onset_of_direct_absorption_at_1_per_μm_eV": 4.62, "onset_above_band_gap_eV": 0.53, "onset_of_direct_absorption_at_10_per_μm_eV": 5.2, "direct_absorption_at_589_nm_per_μm": 0, "efficiency_of_an_ideal_solar_cell_0.5_μm_thick_by_direct_absorption_percent": 0.0}, "structure": {"cell": {"a": 7.754, "b": 6.461, "c": 8.466, "beta": 123.15}, "sites": [["Cs", "2e", 0.2484, 0.25, 0.3609], ["Cs", "2e", 0.2505, 0.25, 0.8847], ["H", "2e", 0.7455, 0.25, 0.7125], ["Se", "2e", 0.7406, 0.25, 0.8843], ["I", "2e", 0.7594, 0.25, 0.3762]], "relaxed_in": "r²SCAN+rVV10", "starting_structure": "a calculated one from the Alexandria database"}, "ground_state": {"method": "r²SCAN+rVV10", "program": "dft", "energy_above_hull_meV_per_atom": 10, "magnetic_order": "none"}, "notes_on_the_results": {"notes": ["Every transition is moved up by 0.62 eV, which makes the least direct gap 4.09 eV, as in HSE06. That is also its band gap.", "The transition across r²SCAN+rVV10's least direct gap, at Γ, is weak: its Kane energy 2|p|²/m is 0.03 eV, as a mean over polarisations. The first transition at that point whose mean Kane energy is 1 eV or more lies 0.54 eV higher.", "Direct absorption that is under 1 per μm, but can still matter in a thick piece, begins at the least direct gap of 4.09 eV.", "Some polarisation reaches 1 per μm at 4.56 eV, and at 5.11 eV all of them do, a spread of 0.55 eV. The first polarisation lies along b and the last along c, 90° apart.", "Up to 11 eV, the mean ε₂, smoothed by 0.1 eV, has a peak of 5.4 at 6.2 eV.", "Spin–orbit coupling, which is left out, narrows the least direct gap by 0.11 eV, and may move the onsets by as much.", "The onsets share the error of HSE06's gap. In our tests on crystals other than halides to which it gave 4 to 6 eV, HSE06 missed 14 measured band gaps by 0.4 eV on average, nearly always too narrow, and 28 edges of absorption by as much, either way.", "The remaining notes are on the crystal's structure and ground state.", "The crystal's relaxation moved far from the starting structure."]}, "run_times": {"this_property": ["HSE06 single point with band energies (10 atoms, 20 k-points, bands at 6 k-points): 11 s on 16 vCPUs (Intel Xeon).", "r²SCAN+rVV10 single point with independent-particle optics (10 atoms, 60 k-points, 30-point k-mesh for the optics, 113 bands, k·p interpolation between the k-points): 55 s on 4 vCPUs (Intel Xeon).", "r²SCAN+rVV10 single point with independent-particle optics (10 atoms, 60 k-points, 1 k-point for the optics, 25 empty bands): 38 s on 4 vCPUs (Intel Xeon).", "Together these used 9.1 vCPU-minutes."]}}